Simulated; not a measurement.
{"property": "segregation of a dopant, solute or vacancy to a planar fault", "host": "Au", "host_structure": "fcc", "fault": "coherent twin boundary on (1 1 1)", "guest": "Hf on a site of Au", "series": ["Guests on sites of Au at the coherent twin boundary on (1 1 1) in fcc Au"], "definition": "A segregation energy is that of the cell with the guest at a site, less that with it at the reference, 7.2 Å from the fault's middle. A negative one means that the fault binds the guest.", "method": "r²SCAN in VASP 6.6.1, with plane waves and PAW, in a fixed periodic cell of 168 sites, in which the faults lie 17 Å apart and the guest 10.1 Å from its images. The learned potential PET-MAD, which knows no charge, relaxed 12 starts, with the guest or its neighbours pushed off each site. r²SCAN relaxed every atom, from each ideal site, with no shake to break a start's symmetry. It took the PAW files Au and Hf_sv_GW, and our own optimiser moved the atoms. Any Bader charges are critic2's, on VASP's grid, and any moments are within the PAW spheres. The plane waves had a cutoff of 390 eV, with Gaussian smearing of 0.2 eV, and energies are taken to zero width. It was relaxed on 4×4×1 k-points, and its energy is on 6×6×2. Each final structure was run with and without spin, on the coarser mesh, and the lower state kept. PBEsol and RPBE repeated the main sites as single points on r²SCAN's structures, at 390 and 390 eV. The structures were scaled by 0.989 for PBEsol and 1.017 for RPBE, which brings the pure host to that functional's own volume. There is no spin–orbit coupling, and no vibration or temperature. Neighbours are listed out to 3.56 Å, or to 1.22 times the nearest one's distance if that is more. The clean fault's and the perfect crystal's values are from smaller cells, with their own meshes and cutoffs.", "known_errors": "No segregation energy has been checked directly. The changes that they imply in an intrinsic fault's energy missed their check against four measured alloys of Cu and Ag, with 5 to 10% of solute: all fell, as measured, but the median error was 75% (8 mJ/m²), and the three of Cu fell too far. Wider or longer cells, or denser k-meshes, moved the energies of ten substitutional solutes in nonmagnetic elemental metals by 0.005 eV (5%) on average, and at most by 0.02. Larger cells weren't tried in compounds. A search with three times the starts and no symmetry changed one of 13 cases drawn at random, none of them an interstitial, by over 0.01 eV. That was Ni in TiN, by 0.06, which can leave its site in several directions. A metal's expansion is an estimate, corrected by the finer mesh's stress and a guessed stiffness, and can differ by 0.05 Å from its relaxed structure's. Any checks and tests that are quoted were made in another program, our DFT code, on like cells. On six nonmagnetic solutes in metals, the two programs' segregation energies differed on average by 0.005 eV (6%) in r²SCAN, and 0.006 (9%) in PBEsol and RPBE.", "segregation_energy_on_the_site_nearest_the_fault's_middle_eV": {"r2SCAN": 0.04, "PBEsol": 0.042, "RPBE": 0.032}, "agreement": "The methods agree on the sign. They span 0.01, or 26% of their mean size.", "lowest_site_near_the_fault": {"height_ang": -2.39, "segregation_energy_eV": {"r2SCAN": -0.008, "PBEsol": -0.005, "RPBE": -0.008}}, "sites": [{"height_ang": 0.0, "segregation_energy_eV": {"r2SCAN": 0.04, "PBEsol": 0.042, "RPBE": 0.032}, "r2SCAN": {"without_the_guest": {"stacking": "hexagonal", "neighbours_ang": "6 Au at 2.918, 6 Au at 2.928"}, "neighbours_ang": "6 Au at 2.890, 6 Au at 2.903", "move_off_the_site_ang": 0.0, "bader_charge_e": 2.0, "segregation_on_the_coarser_mesh_eV": 0.001}}, {"height_ang": -2.39, "segregation_energy_eV": {"r2SCAN": -0.008, "PBEsol": -0.005, "RPBE": -0.008}, "r2SCAN": {"without_the_guest": {"stacking": "cubic", "neighbours_ang": "9 Au at 2.918, 3 Au at 2.928"}, "neighbours_ang": "6 Au at 2.890, 6 Au at 2.899", "move_off_the_site_ang": 0.01, "bader_charge_e": 2.0, "segregation_on_the_coarser_mesh_eV": -0.016}}, {"height_ang": -4.78, "segregation_energy_eV": {"r2SCAN": -0.003}, "r2SCAN": {"without_the_guest": {"stacking": "cubic", "neighbours_ang": "12 Au at 2.918"}, "neighbours_ang": "6 Au at 2.889, 6 Au at 2.896", "move_off_the_site_ang": 0.0, "bader_charge_e": 2.0, "segregation_on_the_coarser_mesh_eV": -0.004}}, {"height_ang": -7.16, "role": "the reference", "stands_at_eV": 0.0, "r2SCAN": {"without_the_guest": {"stacking": "cubic", "neighbours_ang": "12 Au at 2.918"}, "neighbours_ang": "6 Au at 2.890, 6 Au at 2.897", "move_off_the_site_ang": 0.0, "bader_charge_e": 2.0}}], "change_in_the_fault's_energy_for_each_percent_of_those_sites_mJ_per_m2": {"about": "It's an estimate for dilute guests spread at random, with no segregation. One part sums the energies on the 3 atomic planes of Au nearest the fault, and is uncertain by about 0.3, from the reference alone. The other is from the clean fault's energies in our DFT code under biaxial strains of ±2%, as each per cent changes the lattice by +0.043%, taken as alike along all axes.", "r2SCAN": 0.9, "its_parts": {"from_the_sites": 0.5, "from_the_lattice": 0.3}}, "relaxation_volume_at_the_reference_from_the_cell's_pressure_r2SCAN_ang3": 2.3, "clean_fault_r2SCAN": {"energy_mJ_per_m2": 14.7, "expansion_along_the_normal_ang": 0.02, "volume_for_each_site_ang3": 17.6}, "perfect_crystal_r2SCAN": {"space_group": "Fm-3m (225)", "unstrained_cell_to_which_the_indices_refer": {"a_ang": 4.127, "b_ang": 4.127, "c_ang": 4.127, "alpha": 90.0, "beta": 90.0, "gamma": 90.0}, "bulk_modulus_at_fixed_shape_and_sites_GPa": 155}, "structures_r2SCAN": {"about": "The atoms are those nearest the guest, in Å from it, with z along the fault's normal.", "cell_ang": [[8.754, -5.054, 0.0], [0.0, 10.108, 0.0], [0.0, 0.0, 33.417]], "at_a_height_of_0.0_ang": ["Hf 0.000 0.000 0.000", "Au 1.443 2.504 0.000", "Au 2.890 -0.003 0.000", "Au -1.447 -2.502 0.000", "Au 1.447 -2.502 0.000", "Au -2.890 -0.003 0.000", "Au -1.443 2.504 0.000", "Au 1.445 0.834 -2.376", "Au 1.445 0.834 2.376", "Au 0.000 -1.669 -2.376", "Au 0.000 -1.669 2.376", "Au -1.445 0.834 -2.376", "Au -1.445 0.834 2.376", "Au -2.927 -1.690 -2.406", "Au -2.927 -1.690 2.406", "Au 2.927 -1.690 -2.406", "Au 2.927 -1.690 2.406", "Au 0.000 3.380 -2.406", "Au 0.000 3.380 2.406", "Au 4.375 2.526 0.000", "Au 0.000 -5.051 0.000", "Au -4.375 2.526 0.000", "Au 1.457 -4.216 -2.400", "Au 1.457 -4.216 2.400", "Au -2.922 3.370 -2.400", "Au -2.922 3.370 2.400", "Au -1.458 -0.842 -4.787", "Au -1.458 -0.842 4.787", "Au 1.458 -0.842 -4.787", "Au 1.458 -0.842 4.787"], "at_the_reference": ["Hf 0.000 0.000 0.000", "Au 1.445 2.503 0.000", "Au 2.890 0.000 0.000", "Au -1.445 -2.503 0.000", "Au 1.445 -2.503 0.000", "Au -2.890 0.000 0.000", "Au -1.445 2.503 0.000", "Au 1.447 0.836 -2.366", "Au -1.448 -0.836 2.366", "Au 1.448 -0.836 2.366", "Au 0.000 -1.671 -2.366", "Au 0.000 1.672 2.366", "Au -1.447 0.836 -2.366", "Au 2.933 1.693 2.402", "Au -2.933 -1.693 -2.402", "Au 0.000 -3.387 2.402", "Au 2.933 -1.693 -2.402", "Au -2.933 1.693 2.402", "Au 0.000 3.387 -2.402", "Au 4.377 2.527 0.000", "Au 0.000 -5.054 0.000", "Au -4.377 2.527 0.000", "Au 1.459 -4.212 -2.387", "Au -2.918 3.370 -2.387", "Au 2.918 -3.370 2.387", "Au -1.459 4.212 2.387", "Au 1.457 0.841 4.772", "Au 0.000 -1.683 4.772", "Au -1.457 0.841 4.772", "Au -1.457 -0.841 -4.773"]}, "run_times": ["r²SCAN relaxation of the perfect crystal, in VASP (1 atoms): 424 s on 16 vCPUs (AMD EPYC).", "r²SCAN relaxation of a fault, with single points of it and of the perfect crystal, in VASP (14 atoms): 2,223 s on 32 vCPUs (AMD EPYC).", "a search of a guest's sites and forms on the learned potential PET-MAD (168 atoms): 53 s on 16 vCPUs (AMD EPYC).", "r²SCAN runs of the wide cell without a guest, in VASP, 2 runs (168 atoms): 6,268 to 20,557 s each on 32 vCPUs (AMD EPYC).", "r²SCAN relaxation and single point of a guest at one site, in VASP, 4 runs (168 atoms): 13,918 to 16,831 s each on 32 vCPUs (AMD EPYC, Intel Xeon).", "PBEsol search for the perfect crystal's volume, in VASP (1 atoms): 59 s on 16 vCPUs (Intel Xeon).", "PBEsol single points on r²SCAN's structures, in VASP, 3 runs (168 atoms): 6,171 to 13,773 s each on 32 vCPUs (AMD EPYC).", "RPBE search for the perfect crystal's volume, in VASP (1 atoms): 77 s on 16 vCPUs (Intel Xeon).", "RPBE single points on r²SCAN's structures, in VASP, 3 runs (168 atoms): 7,148 to 10,187 s each on 32 vCPUs (AMD EPYC, Intel Xeon)."]}